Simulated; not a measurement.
{"material": "amorphous La₉₂Hf₈ oxide", "nominal_atomic_percent": {"Hf": 3.15, "La": 36.22, "O": 60.63}, "how_its_cells_were_made": "The learned potential PET-MAD-S 1.6 cooled 6 melts of about 100 atoms (starting temperature 3500 to 4100 K) at 77 to 270 K/ps, with its pressure corrected to DFT's, to 45% of their starting temperature, and then to 300 K in a few ps. VASP, in r²SCAN+rVV10 without spin, then relaxed each glass's atoms and volume at 0 K. Springs kept the hot anions from pairing. So fast a quench leaves more disorder than a real glass has, and the composition may really crystallise or unmix.", "cell": "Number 4 of 6. One cell's values scatter about the glass's.", "atoms_in_the_cell": {"Hf": 3, "La": 36, "O": 60}, "structure": {"method": "A learned potential's quench, last relaxed in r²SCAN+rVV10 by our DFT code.", "cubic_cell_side_angstrom": 11.915, "positions_angstrom": {"Hf": [[9.73, 6.43, 10.8], [7.74, 2.06, 2.67], [5.52, 11.02, 5.4]], "La": [[7.09, 8.8, 8.05], [0.56, 5.2, 1.64], [9.45, 9.8, 10.62], [4.0, 10.94, 10.85], [0.55, 11.1, 6.07], [8.97, 5.4, 5.13], [8.69, 1.49, 5.78], [9.92, 2.49, 11.18], [2.97, 8.46, 4.51], [8.82, 9.88, 5.06], [9.33, 11.19, 1.59], [4.93, 5.01, 2.33], [0.74, 4.75, 9.8], [0.8, 8.14, 10.42], [2.68, 2.38, 0.24], [5.72, 3.08, 5.55], [2.99, 1.39, 4.49], [2.26, 4.93, 4.96], [8.8, 5.03, 1.75], [3.29, 7.71, 0.96], [3.53, 8.96, 8.21], [0.37, 7.31, 6.95], [7.04, 8.25, 2.01], [3.87, 5.31, 8.23], [5.43, 11.54, 2.2], [3.45, 1.6, 8.23], [5.94, 7.04, 5.32], [0.43, 0.1, 9.84], [1.8, 11.02, 1.91], [6.22, 2.81, 11.4], [11.36, 8.3, 3.11], [11.41, 1.85, 3.13], [7.87, 4.03, 8.4], [6.86, 0.32, 8.74], [6.44, 6.41, 10.65], [11.86, 2.82, 6.94]], "O": [[6.31, 1.24, 3.95], [3.76, 3.52, 6.76], [7.99, 2.07, 9.92], [3.01, 8.82, 10.73], [1.64, 1.18, 6.78], [9.13, 9.09, 2.95], [11.57, 2.54, 9.48], [3.84, 11.01, 4.17], [10.71, 7.96, 11.67], [4.05, 3.6, 3.98], [6.59, 10.18, 3.83], [9.62, 3.67, 6.7], [11.45, 10.53, 2.0], [4.79, 7.54, 3.34], [3.44, 1.03, 2.06], [4.38, 3.83, 0.43], [9.13, 0.63, 3.55], [5.76, 4.43, 9.48], [7.67, 9.96, 0.54], [3.74, 6.52, 6.03], [7.1, 0.95, 1.12], [10.53, 5.86, 3.1], [4.67, 0.75, 6.31], [11.07, 9.27, 5.27], [1.9, 0.14, 11.63], [8.27, 6.82, 0.47], [5.34, 7.28, 8.66], [10.82, 4.88, 11.7], [0.91, 4.96, 7.13], [6.88, 3.65, 1.72], [1.86, 9.16, 6.56], [2.61, 5.68, 2.53], [5.07, 9.26, 6.23], [7.37, 6.13, 3.44], [11.08, 6.49, 9.27], [8.36, 4.76, 10.67], [8.36, 10.52, 8.85], [0.69, 2.87, 1.36], [9.54, 2.58, 1.65], [11.56, 9.95, 9.43], [6.87, 5.05, 6.34], [2.6, 3.39, 9.62], [10.72, 0.71, 6.31], [10.34, 0.12, 11.33], [4.04, 10.02, 1.16], [5.45, 10.3, 9.03], [1.73, 8.73, 2.49], [4.93, 1.17, 10.29], [8.34, 7.59, 9.7], [1.04, 0.21, 3.95], [7.32, 11.29, 6.38], [2.02, 7.02, 8.66], [1.53, 6.21, 11.7], [7.04, 2.2, 7.3], [2.57, 11.29, 8.95], [8.11, 7.87, 6.0], [0.69, 3.11, 4.58], [1.0, 6.99, 4.79], [8.32, 3.36, 4.2], [5.4, 6.85, 0.69]]}}, "density": {"method": "The volume that VASP's r²SCAN+rVV10 gave after the learned potential's quench.", "known_error": "It was 4% from the measured density (root mean square) in 45 oxide glasses and dense films.", "g_per_cm3": 6.38}, "thermal_conductivity": {"method": "Calculated by the harmonic theory of Allen and Feldman, in r²SCAN+rVV10 without spin, by our plane-wave PAW DFT code. That relaxed the cell's atoms again at its volume, to 0.003 eV/Å, and found its force constants by perturbation theory, at 500 eV and Γ. They were interpolated to 4×4×4 wavevectors, with the long-ranged forces of the Born charges. A mode's diffusivity sums its couplings to the others by the heat flux, and we gave that sum's delta function a Gaussian's standard deviation of 0.78 meV, which is four spacings of the lower half of the modes. The modes have Bose–Einstein statistics, and the structure is frozen at every temperature. Anharmonicity, the long free paths of sound waves, any electrons' heat and a film's interfaces are left out.", "known_error": "It usually reads low, and it failed its check on films. For about 55 bulk oxide glasses at room temperature, it gave a median 0.8 of the measured value, and 0.65 to 1.1 for eight in ten. About a quarter of those were measured as diffusivities, which we multiplied by our own heat capacities. For 19 oxide and nitride films the median was 0.8 too, but that range was 0.5 to 1.6, and it predicted the changes between one laboratory's films no better than assuming none. In–Zn and In–Ga–Zn oxides read 0.45 to 0.75, and no oxide of Hf or Zr could be checked. Other temperatures are nearly unchecked, and the cold values can be much lower still, as Si₃N₄'s was at 100 K.", "cautions": ["Some of these results are doubtful; see the notes after them."], "at_300_k_w_per_m_k": 0.739, "along_x_y_and_z_at_300_k_w_per_m_k": [0.773, 0.733, 0.711], "by_temperature_w_per_m_k": {"100 K": 0.447, "150 K": 0.576, "200 K": 0.656, "250 K": 0.706, "300 K": 0.739, "400 K": 0.776, "500 K": 0.796, "600 K": 0.807}, "notes_on_the_results": {"cautions": ["In this cell, some interpolated modes away from Γ are imaginary, and are left out."]}}, "dielectric_response": {"method": "Perturbation theory in r²SCAN+rVV10 by our DFT code, on a shifted 2×2×2 mesh, with the ions' part from the harmonic modes at Γ. One soft mode can dominate that part in a cell.", "known_error": "These weren't themselves checked against measurements. In 356 oxide cells both constants were a median 2% above those of a method in VASP, whose static constant erred by about 25% against measured oxides. That one was 1.6 to 1.8 times too high for five of nine films with much La or Zr, and only 0.4 to 0.6 of the four highest measured constants, those of Nb₂O₅, SrTa₂O₆, LaLuO₃ and a bismuth borate.", "electronic_dielectric_constant": 4.29, "static_dielectric_constant": 26.9, "mean_born_charges_e": {"Hf": 4.73, "La": 4.05, "O": -2.67}}, "notes_on_the_results": {"remarks": ["2 of the 6 melts showed Bragg peaks at first, and ended amorphous only when cooled again, faster."]}, "run_times": ["r²SCAN+rVV10 relaxation, perturbation theory with a field and Allen–Feldman sums in our DFT code (99 atoms): 849 s on 16 vCPUs (AMD EPYC)."]}